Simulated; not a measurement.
{"formula": "Ti6CN5", "space_group": "C2/m", "property": "Bader charges", "method": {"name": "r²SCAN, with Bader's analysis of the density", "program": "our DFT code", "known_error": "In our tests on over 100 crystals, our DFT code's and VASP's mean charges of an element differed by 0.01 e in the median, and by about 0.3 e at most, in perchlorates, where our DFT code's match a calculation with all the electrons."}, "notes": ["A Bader charge is not an oxidation state: in a salt it's usually smaller, and in an alloy it also counts how the atoms share the space.", "Our own script averages the atoms' charges, and gives any maximum of the density on a bond between two like atoms of a non-metal or metalloid to those atoms.", "Electrons between the atoms, as in an electride, count as an atom's unless the density has a maximum there."], "values": {"mean_charges_e": {"Ti": 1.84, "C": -1.98, "N": -1.81}, "mean_basin_volumes_Å3": {"Ti": 7.7, "C": 11.9, "N": 11.4}}, "structure": {"cell": {"a": 5.203, "b": 9.013, "c": 5.206, "beta": 109.52}, "sites": [["Ti", "4i", 0.2461, 0, 0.7578], ["Ti", "8j", 0.2459, 0.1641, 0.2498], ["C", "2a", 0, 0, 0], ["N", "2d", 0, 0.5, 0.5], ["N", "4g", 0, 0.3331, 0], ["N", "4h", 0, 0.1661, 0.5]], "relaxed_in": "r²SCAN", "starting_structure": "a calculated one from the Alexandria database"}, "ground_state": {"method": "r²SCAN", "program": "our DFT code", "energy_above_hull_meV_per_atom": 0, "magnetic_order": "none"}, "run_times": {"this_property": ["Our DFT code, r²SCAN single point with Bader charges (12 atoms, 900 k-points): 14 s on 16 vCPUs (AMD EPYC)."]}}